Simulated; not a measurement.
{"formula": "Sr8CuAg2", "space_group": "Cm", "property": "relaxed structure and formation energy", "method": {"name": "r²SCAN", "program": "dft", "known_error": "On alloys and other crystals with few anions or none in our tests, it missed measured formation enthalpies by 0.05 eV per atom and volumes by 1.5% on average. Its competing phases and elements may have used any of our builds. Put on one zero, their energies agreed within 0.13 meV per atom in nine of ten, but about one magnetic run in fifty ended in another state."}, "notes": ["A learned potential took the relaxation's first steps, and DFT finished it. No distortion of lower symmetry was looked for, except any that an order of spins or orbitals brings, so the crystal may be unstable against one.", "The hull is built from a list of measured and predicted phases of these elements, in the same method. Most of those were relaxed by a learned potential and then loosely by DFT, which in a few left the potential's cell as it was.", "In our tests the cohesive energies of 22 transition metals missed by 0.4 eV per atom on average, and a compound carries its elements' errors in proportion.", "The states at the Fermi level are averaged over about 0.1 eV.", "A label such as Sr1 counts that element's sites, in the structure's order.", "The formation energy is relative to fcc Sr (ferromagnetic in r²SCAN, unlike the real metal; the moments lower that metal by about 8 meV per Sr atom), fcc Cu and fcc Ag.", "Our list of phases has no other structure of this formula, so none was compared.", "r²SCAN can give a metal moments that are too large, or that the real one lacks, and can choose the wrong order."], "caution": "Some of these results are doubtful; see the notes after them.", "structure": {"cell": {"a": 9.689, "b": 14.136, "c": 7.154, "beta": 108.74}, "sites": [["Sr", "2a", 0, 0, 0], ["Sr", "2a", 0.2801, 0, 0.616], ["Sr", "4b", 0.1363, 0.3015, 0.792], ["Sr", "4b", 0.3482, 0.3693, 0.4003], ["Sr", "4b", 0.43, 0.1336, 0.1812], ["Cu", "2a", 0.6475, 0, 0.0345], ["Ag", "4b", 0.1472, 0.1849, 0.3201]], "relaxed_in": "r²SCAN", "before_relaxation": {"source": "a calculated one from the Alexandria database", "space_group": "Cm", "cell": {"a": 9.687, "b": 14.543, "c": 6.998, "beta": 109.85}, "sites": [["Sr", "2a", 0, 0, 0], ["Sr", "2a", 0.2869, 0, 0.6268], ["Sr", "4b", 0.1406, 0.2967, 0.8046], ["Sr", "4b", 0.3538, 0.3706, 0.4055], ["Sr", "4b", 0.4337, 0.1312, 0.1938], ["Cu", "2a", 0.6462, 0, 0.0293], ["Ag", "4b", 0.15, 0.1877, 0.3217]]}}, "values": {"formation_energy_eV_per_atom": -0.026, "energy_above_hull_meV_per_atom": 95, "cohesive_energy_eV_per_atom": 2.21, "band_gap_eV": 0.0, "states_at_fermi_level_per_eV_per_atom": 0.73, "unenhanced_sommerfeld_coefficient_mJ_per_K2_per_mol_of_atoms": 1.71, "density_g_per_cm3": 3.51, "volume_Å3_per_atom": 42.18, "magnetic_order": "ferromagnetic", "kind_of_order_is_decided_in_this_method": false, "net_moment_μB_per_formula_unit": 0.68, "dimensions_of_bonding": 3, "is_polar": true, "nearest_neighbours_Å": {"Sr–Ag": 3.19, "Sr–Cu": 3.24}, "neighbours": {"Sr1 and Sr2": "2 Ag at 3.35 to 3.47 Å, 1 Cu at 3.50 to 3.85 Å and 10 Sr at 4.06 to 4.46 Å", "Sr3": "1 Cu at 3.28 Å, 2 Ag at 3.79 and 4.09 Å and 8 Sr at 4.02 to 4.37 Å", "Sr4 and Sr5": "2 Ag at 3.19 to 3.28 Å, 1 Cu at 3.24 to 3.28 Å and 9 Sr at 3.70 to 4.46 Å", "Cu": "8 Sr at 3.24 to 3.85 Å", "Ag": "8 Sr at 3.19 to 4.09 Å"}, "lowest_mixture_of_other_formulas": [{"formula": "Sr5Ag2", "space_group": "C2/c", "share_of_atoms": 0.636, "formation_energy_eV_per_atom": -0.168, "structure_is_from": "Alexandria"}, {"formula": "SrCu", "space_group": "P6_3/mmc", "share_of_atoms": 0.182, "formation_energy_eV_per_atom": -0.076, "structure_is_from": "the Materials Project"}, {"formula": "Sr", "share_of_atoms": 0.182}], "energy_above_that_mixture_meV_per_atom": 95}, "notes_on_the_results": {"notes": ["The magnetic order is undecided, since no order with opposed spins was tried."]}, "run_times": {"relaxation_and_ground_state": ["The learned potential PET-MAD, first guess at the structure, which DFT may not use (11 atoms): 12 s on 4 vCPUs (Intel Xeon).", "r²SCAN single point, 2 runs (11 atoms): 39 s (80 k-points, light settings) and 3.2 min (24 k-points, spin-polarised) on 4 vCPUs (Intel Xeon).", "r²SCAN single point, 2 runs (11 atoms, 80 k-points, spin-polarised, light settings): 43 to 64 s each on 16 vCPUs.", "r²SCAN relaxation, 4 runs (11 atoms): from 17 s (200 k-points, 2 steps) to 5.9 min (96 k-points, spin-polarised, 6 steps) on 16 vCPUs, summing to 9.7 min.", "r²SCAN single point with band energies (11 atoms, 200 k-points, bands at 159 k-points, spin-polarised): 2.5 min on 16 vCPUs (AMD EPYC).", "Together these used 4.0 vCPU-hours."]}}